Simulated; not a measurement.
{"formula": "PtS2", "space_group": "P-3m1", "property": "point defect", "of": {"defect": "Cl on S's site"}, "method": {"name": "HSE06 supercell at one k-point, with the atoms held where r²SCAN+rVV10 left them after a search in PBEsol, and corrected for its size", "program": "VASP 6.6.1, with our DFT code for the band gap and the permittivities, our DFT code for the step to the valence-band top, and pydefect 0.10.1 for the correction", "known_error": "Twenty donors' levels were 0.13 eV from measured ones on average, but the eight deeper than 0.1 eV were 0.3 off and the worst 1.2. Any check of this hybrid's levels against measurement, here or in the notes, used r²SCAN's step from the supercell's highest filled level to the valence-band top. None was repeated with the hybrid's own step, which is used here. That step is calculated in our DFT code, and is taken to be the same in VASP."}, "notes": ["Charges from +1 to −3 were calculated, in a supercell of 54 atoms whose images lie 10.7 Å apart. There, at one mean-value k-point, away from Γ, VASP relaxed 15 defect structures with PBEsol, and then, with r²SCAN+rVV10, the best at each charge that the defect held. A relaxation stops, often at its first step in the second functional, once it is predicted to gain under 4 meV more in the first or 8 meV in the second, and that gain is counted. One that runs out of steps may have up to 50 meV left. The size correction (after Kumagai and Oba) uses a static permittivity of 9.9 to 19.4 by axis.", "Each charge's spin was chosen in PBEsol, at a k-point that splits degenerate levels, so a higher one may be the true one. Only the nearest neighbours are listed, so longer bonds may be left out."], "caution": "Some of these results are doubtful; see the notes after them.", "structure": {"cell": {"a": 3.552, "c": 5.127}, "sites": [["Pt", "1a", 0, 0, 0], ["S", "2d", "1/3", "2/3", 0.2391]], "relaxed_in": "r²SCAN+rVV10", "starting_structure": "a measured one from the Crystallography Open Database"}, "values": {"host_band_gap_eV": 1.22, "stable_charges": [1, 0], "further_charges_may_be_stable": true, "transition_levels": [{"charges": "+1/0", "above_valence_band_eV": 0.74, "below_conduction_band_eV": 0.48}]}, "ground_state": {"method": "r²SCAN+rVV10", "program": "our DFT code", "energy_above_hull_meV_per_atom": 0, "magnetic_order": "none"}, "notes_on_the_results": {"notes": ["VASP then ran HSE06 on three of the defect's structures and on the perfect cell, with the atoms held. Those are the states that were stable in r²SCAN or might become so, and the hybrid hasn't tested any other charge. The valence-band top is the perfect cell's highest level, moved by HSE06's own step from its k-point to the true top, and the gap of 1.2 eV is HSE06's by our DFT code. These values leave out spin–orbit coupling, which widens the ground state's gap by 0.05 eV. The step from the perfect cell's highest filled level to the valence-band top is 0.23 eV, by two HSE06 runs in our DFT code on r²SCAN+rVV10's structures: the perfect supercell at its one k-point, and the crystal's own cell on a k-mesh. Having only one k-point shifts that level, usually downwards through the exact exchange, and counting the step from it cancels that error.", "A carrier is widely spread in the hybrid. In so small a cell its exchange with itself and the size correction then make its level too deep, so that isn't settled.", "A charge of −1 isn't counted, since its last carriers are probably the band's own, which only so small a cell holds near the defect.", "As the Fermi level rises through the gap, the defect's charge seems to go from +1 to 0, then −1. (+1/0) lies 0.74 eV above the valence-band top and 0.48 eV below the conduction-band bottom. (0/−1) isn't settled, and came out 1.20 eV above the valence-band top and 0.02 eV below the conduction-band bottom.", "Counting from the valence-band top, the study from r²SCAN+rVV10's energies, in the same gap, has (+1/0) at 0.77 eV.", "At a charge of +1, it has 3 Pt at 2.48 Å, where S had 3 Pt at 2.39 Å. At a charge of 0, with one unpaired electron and 72% of the atoms' spin on one Pt and one S, it has 3 Pt at 2.46 to 2.71 Å, where S had 3 Pt at 2.39 Å. At a charge of −1, with two unpaired electrons and 53% of the atoms' spin on two Pt and one S, it has 3 Pt at 2.49 to 2.77 Å, where S had 3 Pt at 2.39 Å, and lies 0.3 Å off the site.", "At a charge of −1 a carrier has a wide orbital, which in so small a cell gains up to 0.13 eV too much by exchange with itself, so it may be bound that much less.", "The remaining notes are on the crystal's structure and ground state.", "At its size, the gap in r²SCAN+rVV10 is typically 20 to 40% too narrow, by our tests, and can be under half the real one."]}, "run_times": {"this_property": ["Our DFT code, r²SCAN single point, 2 runs (3 atoms): 2 s (240 k-points) and 7 s (864 k-points) on 4 vCPUs (Intel Xeon).", "Our DFT code, r²SCAN single point with band energies, 4 runs (3 atoms): from 2 s (384 k-points, bands at 4 k-points) to 11 s (450 k-points, bands at 232 k-points) on 4 vCPUs, summing to 23 s.", "Our DFT code, HSE06 single point with band energies (3 atoms, 288 k-points, bands at 3 k-points): 16 s on 16 vCPUs (AMD EPYC).", "Our DFT code, HSE06 single point (3 atoms, 288 k-points): 7 s on 16 vCPUs (AMD EPYC).", "Our DFT code, r²SCAN DFPT Γ-point phonons, permittivity and Born charges with their ground state (3 atoms, 450 k-points, 576-point k-mesh for the field's response in a reduced basis): 79 s on 4 vCPUs (AMD EPYC).", "pydefect, finite-size charge corrections, 18 runs: 2 to 3 s each on 4 vCPUs, summing to 43 s.", "Our DFT code, HSE06 single point of the perfect supercell for the step to the valence-band top (54 atoms, 1 k-point): 14 s on 16 vCPUs (Intel Xeon).", "Our DFT code, HSE06 single point with band edges for the step to the valence-band top (3 atoms, 320 k-points): 16 s on 16 vCPUs (Intel Xeon).", "Its runs, timed or not, include those on the perfect crystal, and the semilocal search for the defect's structures."]}}